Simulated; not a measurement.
{"formula": "CdGeO3", "space_group": "Pnma", "property": "phonon spectrum", "method": {"name": "harmonic phonons by finite displacements in r²SCAN", "program": "The DFT code for the forces and phonopy 4.13 for the interpolation, with our own scripts for the force constants and sums", "known_error": "In our tests of r²SCAN on insulators without moments, the highest optical frequency at Γ, without any longitudinal shift, was typically 1.3% from the measured one (91 crystals) and the entropy at 298 K 1.2% (62), with nine in ten within about 6 and 4%, but one soft polar mode was 30% too low."}, "notes": ["The force constants are from frozen waves at 8 distinct wavevectors, on a superlattice that is at least 10 Å across.", "The LO–TO splitting is from Born charges and ε∞ found by perturbation theory with r²SCAN.", "The sums over the modes are given whether or not the crystal survives to each temperature, and leave out anharmonicity and thermal expansion.", "An instability between the calculated wavevectors could be missed, as could a weak one to a uniform strain.", "The Debye temperature is that of a Debye spectrum with the same mean frequency, and can lie far from the usual one, which rests on the sound waves.", "The dispersion's lines are in the reciprocal axes of the conventional cell, and run from Γ up to the wave that doubles the primitive cell. A point with * is interpolated, which is least sure for the lowest branches, and can make a real mode imaginary. At ζ = 0 the longitudinal modes have their shift for that direction.", "Wavevectors q are in the reciprocal axes of the conventional cell.", "The remaining notes are on the crystal's structure and ground state.", "The gap of an oxide of Zn, Cd, In or tetravalent Sn in r²SCAN is often half the real one."], "caution": "The crystal's structure or ground state is in some doubt; see the notes after the results.", "values": {"has_imaginary_modes": false, "highest_frequency_cm-1": 747, "optical_frequencies_at_gamma_cm-1": [104, 109, 111, 112, 127, 130, 136, 143, 153, 157, 165, 169, 177, 188, 193, 196, 204, 209, 247, 248, 250, 272, 277, 290, 291, 308, 319, 325, 328, 332, 335, 368, 371, 384, 392, 403, 419, 423, 424, 428, 442, 483, 488, 493, 506, 531, 546, 555, 572, 591, 612, 619, 630, 658, 665, 722, 747], "frequencies_at_zone_boundary_cm-1": {"q = (0, 1/2, 0)": [81, 81, 82, 82, 115, 115, 118, 118, 127, 127, 133, 133, 161, 161, 181, 181, 202, 202, 212, 212, 229, 229, 250, 250, 280, 280, 283, 283, 304, 304, 331, 331, 334, 334, 387, 387, 390, 390, 421, 421, 432, 432, 468, 468, 509, 509, 509, 509, 532, 532, 547, 547, 604, 604, 644, 644, 683, 683, 740, 740], "q = (0, 0, 1/2)": [85, 85, 98, 98, 108, 108, 115, 115, 123, 123, 151, 151, 160, 160, 206, 206, 217, 217, 232, 232, 243, 243, 255, 255, 261, 261, 269, 269, 306, 306, 328, 328, 345, 345, 370, 370, 384, 384, 435, 435, 436, 436, 467, 467, 502, 502, 532, 532, 544, 544, 558, 558, 570, 570, 603, 603, 720, 720, 731, 731], "q = (1/2, 0, 0)": [87, 87, 103, 103, 103, 103, 111, 111, 124, 124, 143, 143, 159, 159, 211, 211, 218, 218, 231, 231, 244, 244, 255, 255, 267, 267, 284, 284, 304, 304, 322, 322, 358, 358, 379, 379, 388, 388, 430, 430, 437, 437, 485, 485, 506, 506, 508, 508, 550, 550, 552, 552, 598, 598, 600, 600, 715, 715, 726, 726], "q = (1/2, 0, 1/2)": [92, 92, 99, 99, 110, 110, 116, 116, 128, 128, 160, 160, 161, 161, 176, 176, 198, 198, 232, 232, 253, 253, 262, 262, 269, 269, 284, 284, 325, 325, 326, 326, 342, 342, 399, 399, 420, 420, 428, 428, 442, 442, 450, 450, 470, 470, 543, 543, 551, 551, 585, 585, 603, 603, 622, 622, 680, 680, 713, 713], "q = (1/2, 1/2, 0)": [94, 94, 94, 94, 104, 104, 104, 104, 125, 125, 125, 125, 203, 203, 203, 203, 225, 225, 225, 225, 257, 257, 257, 257, 276, 276, 276, 276, 290, 290, 290, 290, 375, 375, 375, 375, 413, 413, 413, 413, 458, 458, 458, 458, 513, 513, 513, 513, 558, 558, 558, 558, 580, 580, 580, 580, 727, 727, 727, 727], "q = (0, 1/2, 1/2)": [97, 97, 100, 100, 106, 106, 106, 106, 118, 118, 136, 136, 191, 191, 203, 203, 228, 228, 229, 229, 246, 246, 249, 249, 270, 270, 271, 271, 295, 295, 299, 299, 367, 367, 369, 369, 394, 394, 405, 405, 438, 438, 473, 473, 532, 532, 535, 535, 544, 544, 556, 556, 563, 563, 576, 576, 730, 730, 732, 732], "q = (1/2, 1/2, 1/2)": [102, 102, 102, 102, 108, 108, 108, 108, 130, 130, 130, 130, 184, 184, 184, 184, 232, 232, 232, 232, 245, 245, 245, 245, 291, 291, 291, 291, 320, 320, 320, 320, 360, 360, 360, 360, 416, 416, 416, 416, 454, 454, 454, 454, 528, 528, 528, 528, 544, 544, 544, 544, 608, 608, 608, 608, 707, 707, 707, 707]}, "dispersion_cm-1": {"(ζ, 0, 0)": {"ζ = 0": [0, 0, 0, 104, 109, 111, 116, 127, 130, 136, 143, 153, 157, 165, 169, 180, 188, 193, 196, 204, 209, 248, 248, 250, 272, 290, 291, 304, 308, 319, 328, 332, 332, 368, 371, 384, 392, 403, 419, 423, 424, 428, 441, 476, 483, 488, 506, 506, 531, 546, 568, 572, 591, 619, 630, 658, 665, 709, 722, 747], "ζ = 1/4*": [52, 62, 92, 106, 107, 107, 117, 121, 126, 126, 137, 145, 155, 171, 177, 198, 203, 205, 212, 216, 221, 244, 246, 270, 271, 280, 298, 299, 302, 312, 325, 329, 329, 372, 378, 385, 385, 399, 400, 434, 436, 441, 470, 483, 483, 495, 495, 515, 542, 546, 555, 561, 579, 613, 614, 644, 694, 711, 720, 743], "ζ = 1/2": [87, 87, 103, 103, 103, 103, 111, 111, 124, 124, 143, 143, 159, 159, 211, 211, 218, 218, 231, 231, 244, 244, 255, 255, 267, 267, 284, 284, 304, 304, 322, 322, 358, 358, 379, 379, 388, 388, 430, 430, 437, 437, 485, 485, 506, 506, 508, 508, 550, 550, 552, 552, 598, 598, 600, 600, 715, 715, 726, 726]}, "(0, ζ, 0)": {"ζ = 0": [0, 0, 0, 104, 109, 111, 112, 127, 130, 136, 153, 157, 157, 165, 173, 177, 188, 193, 196, 204, 209, 247, 248, 272, 277, 290, 290, 291, 319, 322, 325, 328, 332, 335, 368, 384, 392, 403, 419, 423, 424, 428, 441, 483, 488, 493, 506, 531, 535, 546, 555, 572, 594, 612, 630, 658, 665, 697, 722, 747], "ζ = 1/4*": [44, 45, 71, 102, 104, 113, 113, 120, 126, 133, 144, 150, 157, 170, 173, 185, 186, 198, 204, 209, 216, 238, 258, 262, 271, 277, 287, 294, 315, 318, 325, 330, 330, 334, 374, 384, 394, 399, 416, 424, 429, 438, 445, 481, 482, 497, 516, 523, 541, 541, 553, 555, 597, 610, 633, 654, 671, 693, 729, 746], "ζ = 1/2": [81, 81, 82, 82, 115, 115, 118, 118, 127, 127, 133, 133, 161, 161, 181, 181, 202, 202, 212, 212, 229, 229, 250, 250, 280, 280, 283, 283, 304, 304, 331, 331, 334, 334, 387, 387, 390, 390, 421, 421, 432, 432, 468, 468, 509, 509, 509, 509, 532, 532, 547, 547, 604, 604, 644, 644, 683, 683, 740, 740]}, "(0, 0, ζ)": {"ζ = 0": [0, 0, 0, 104, 109, 111, 112, 127, 130, 136, 143, 153, 157, 165, 169, 177, 190, 193, 196, 204, 209, 247, 248, 250, 277, 289, 290, 308, 317, 319, 325, 328, 332, 335, 368, 371, 392, 403, 413, 419, 424, 428, 441, 482, 488, 493, 506, 531, 546, 555, 572, 578, 591, 612, 619, 630, 665, 719, 722, 747], "ζ = 1/4*": [51, 60, 97, 108, 108, 110, 117, 120, 122, 127, 142, 149, 150, 179, 182, 184, 193, 200, 208, 216, 217, 250, 251, 269, 274, 281, 285, 295, 310, 316, 318, 330, 331, 349, 370, 371, 386, 405, 407, 409, 437, 457, 457, 470, 483, 495, 500, 539, 555, 557, 558, 576, 578, 597, 599, 614, 703, 720, 721, 743], "ζ = 1/2": [85, 85, 98, 98, 108, 108, 115, 115, 123, 123, 151, 151, 160, 160, 206, 206, 217, 217, 232, 232, 243, 243, 255, 255, 261, 261, 269, 269, 306, 306, 328, 328, 345, 345, 370, 370, 384, 384, 435, 435, 436, 436, 467, 467, 502, 502, 532, 532, 544, 544, 558, 558, 570, 570, 603, 603, 720, 720, 731, 731]}}, "density_of_states": {"bin_width_cm-1": 40, "percent_of_modes": [0, 1, 12, 7, 6, 9, 8, 7, 5, 6, 6, 5, 5, 8, 5, 3, 0, 4, 3]}, "mean_frequency_cm-1": 346, "mean_frequency_by_element_cm-1": {"Cd": 139, "Ge": 264, "O": 442}, "debye_temperature_of_the_mean_frequency_K": 663, "widest_gap_cm-1": 7, "branch_groups": [{"branches": 56, "range_cm-1": [0, 658], "kinetic_energy_percent": {"O": 57, "Cd": 21, "Ge": 21}}, {"branches": 4, "range_cm-1": [665, 747], "kinetic_energy_percent": {"O": 96}}], "zero_point_energy_meV_per_atom": 64.3, "vibrational_free_energy_meV_per_atom": {"50 K": 64, "100 K": 63, "200 K": 54, "298 K": 37, "600 K": -50, "1000 K": -222}, "vibrational_entropy_J_per_K_mol_atoms": {"50 K": 1.1, "100 K": 4.6, "200 K": 12.7, "298 K": 19.7, "600 K": 34.8, "1000 K": 47.0}, "isochoric_heat_capacity_J_per_K_mol_atoms": {"50 K": 2.8, "100 K": 7.9, "200 K": 15.5, "298 K": 19.4, "600 K": 23.2, "1000 K": 24.3}, "isochoric_specific_heat_at_298_K_J_per_g_K": 0.416, "mean_on_site_force_constant_N_per_m": {"Cd": 163, "Ge": 346, "O": 209}, "rms_displacement_along_one_axis_at_298_K_Å": {"Cd": 0.071, "Ge": 0.054, "O": 0.074}, "rms_displacement_along_one_axis_at_0_K_Å": {"Cd": 0.035, "Ge": 0.033, "O": 0.054}, "rms_displacement_by_axis_at_298_K_Å": {"Cd": {"a": 0.072, "b": 0.073, "c": 0.068}, "Ge": {"a": 0.053, "b": 0.054, "c": 0.054}, "O": {"a": 0.076, "b": 0.074, "c": 0.071}}}, "structure": {"cell": {"a": 5.279, "b": 7.445, "c": 5.225}, "sites": [["Cd", "4c", 0.0346, 0.25, 0.492], ["Ge", "4a", 0, 0, 0], ["O", "4c", 0.4746, 0.25, 0.5874], ["O", "8d", 0.2106, 0.5459, 0.7069]], "relaxed_in": "r²SCAN", "starting_structure": "a calculated one from the Materials Project"}, "ground_state": {"method": "r²SCAN", "program": "dft", "energy_above_hull_meV_per_atom": 82, "magnetic_order": "none"}, "notes_on_the_results": {"notes": ["The optical frequencies at Γ are without the shift of the longitudinal modes, which takes none above the highest.", "The zone's boundary is listed only where a wave doubles the cell. The softest mode there has 65% of its kinetic energy on Cd, 22% on Ge and 12% on O, and moves the atoms mostly along a. Cd moves furthest.", "The remaining notes are on the crystal's structure and ground state.", "Another structure of this formula, one from the Materials Project in space group I4_1/a, lies 77 meV per atom below the crystal."]}, "run_times": {"this_property": ["r²SCAN single point (20 atoms, 192 k-points): 37 s on 4 vCPUs (Intel Xeon).", "r²SCAN single point, 80 runs: from 11 s (20 atoms, 192 k-points) to 1.9 min (40 atoms, 96 k-points) on 16 vCPUs, summing to 73 min.", "r²SCAN DFPT permittivity and Born charges with their ground state (20 atoms, 72 k-points, further k-points of its own for the field's response): 58 s on 16 vCPUs (Intel Xeon).", "phonopy, phonon spectrum and thermal properties from given force constants (20 atoms): 5 s on 4 vCPUs (AMD EPYC).", "phonopy, phonon density of states from given force constants (20 atoms): 3 s on 4 vCPUs (AMD EPYC).", "phonopy, phonon dispersion from given force constants (20 atoms): 2 s on 4 vCPUs (AMD EPYC).", "Together these used 20 vCPU-hours."]}}